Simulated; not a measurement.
{"formula": "Rb6OsP4", "space_group": "P6_3mc", "property": "relaxed structure and formation energy", "method": {"name": "r²SCAN+rVV10", "program": "dft"}, "notes": ["A learned potential took the relaxation's first steps, and DFT finished it. No distortion of lower symmetry was looked for, except any that an order of spins or orbitals brings, so the crystal may be unstable against one.", "The values with spin–orbit coupling rest on a further run, with no atom moved and the spins started along c. All the others leave it out.", "The hull is built from a list of measured and predicted phases of these elements, in the same method. Most of those were relaxed by a learned potential and then loosely by DFT, which in a few left the potential's cell as it was.", "In our tests the cohesive energies of 22 transition metals missed by 0.4 eV per atom on average, and a compound carries its elements' errors in proportion.", "A label such as Rb1 counts that element's sites, in the structure's order.", "The formation energy is relative to bcc Rb, hcp Os and black P (measured enthalpies usually start from red P or else from white P, which lies higher).", "Our list of phases has no other structure of this formula, so none was compared.", "Its gap is called direct or indirect in the zone of the magnetic cell, which is twice as large as the crystal's primitive cell and folds its bands.", "The magnetic orders were compared without spin–orbit coupling, which is strong on Os, and can change which is lowest.", "r²SCAN+rVV10 can choose the wrong magnetic order, or give one to a crystal that really has none."], "caution": "Some of these results are doubtful; see the notes after them.", "values": {"formation_energy_eV_per_atom": -0.398, "energy_above_hull_meV_per_atom": 32, "cohesive_energy_eV_per_atom": 2.92, "band_gap_eV": 0.06, "gap_is_direct": false, "least_direct_gap_eV": 0.13, "density_g_per_cm3": 3.64, "volume_Å3_per_atom": 34.3, "magnetic_order": "antiferromagnetic", "kind_of_order_is_decided_in_this_method": true, "net_moment_μB_per_formula_unit": 0.0, "formation_energy_with_spin_orbit_eV_per_atom": -0.397, "band_gap_with_spin_orbit_eV": 0.0, "dimensions_of_bonding": 3, "is_polar": true, "nearest_neighbours_Å": {"Os–P": 2.26, "Rb–P": 3.36}, "neighbours": {"Rb1": "4 P (1 at 3.36, 1 at 3.39 and 2 at 3.50 Å) [RbP₄, with angles of 66, 102, 109 and 141°]", "Rb2": "6 P at 3.38 to 3.84 Å, 1 Os at 3.68 Å and 2 Rb at 3.81 Å", "Os": "4 P at 2.26 Å [OsP₄ tetrahedron]", "P1": "1 Os at 2.26 Å and 9 Rb (3 at 3.39, 3 at 3.60 and 3 at 3.84 Å)", "P2": "1 Os at 2.26 Å and 7 Rb (1 at 3.36, 2 at 3.38 and 4 at 3.50 Å)"}, "lowest_mixture_of_other_formulas": [{"formula": "Rb5P4", "space_group": "C2/m", "share_of_atoms": 0.468, "formation_energy_eV_per_atom": -0.521, "structure_is_by_analogy": true}, {"formula": "RbOsP", "space_group": "P4/nmm", "share_of_atoms": 0.273, "formation_energy_eV_per_atom": -0.397, "structure_is_from": "Alexandria"}, {"formula": "Rb3P", "space_group": "P6_3/mmc", "share_of_atoms": 0.26, "formation_energy_eV_per_atom": -0.301, "structure_is_by_analogy": true}], "energy_above_that_mixture_meV_per_atom": 32}, "structure": {"cell": {"a": 10.311, "c": 8.196}, "sites": [["Rb", "6c", 0.1435, 0.8565, 0], ["Rb", "6c", 0.4664, 0.5336, 0.3132], ["Os", "2b", "1/3", "2/3", 0.7065], ["P", "2b", "1/3", "2/3", 0.9824], ["P", "6c", 0.2132, 0.7868, 0.6194]], "relaxed_in": "r²SCAN+rVV10", "before_relaxation": {"source": "a guess, made by putting other elements into another crystal's structure, and relaxing or resizing it with learned potentials", "space_group": "P6_3mc", "cell": {"a": 10.467, "c": 8.297}, "sites": [["Rb", "6c", 0.1431, 0.8569, 0], ["Rb", "6c", 0.466, 0.534, 0.3195], ["Os", "2b", "1/3", "2/3", 0.7149], ["P", "2b", "1/3", "2/3", 0.9863], ["P", "6c", 0.2157, 0.7843, 0.6273]]}}, "notes_on_the_results": {"notes": ["The relaxed crystal is itself among the listed phases, one built by analogy with a form of Na₆WP₄.", "With spin–orbit coupling any gap is at most 0.03 eV.", "Calculated moments can open a gap as narrow as this crystal's in one that is really a metal, as r²SCAN's do in TaSe₂, though a real gap may also be wider."], "on_the_method": {"known_error": "On compounds with a large volume per atom in our tests, it missed measured formation enthalpies by 0.06 eV per atom and volumes by 1.7% on average. Its competing phases and elements may have used any of our builds. Put on one zero, their energies agreed within 0.13 meV per atom in nine of ten, but about one magnetic run in fifty ended in another state."}}, "run_times": {"relaxation_and_ground_state": ["The learned potential PET-MAD, first guess at the structure, which DFT may not use (22 atoms): 12 s on 4 vCPUs (AMD EPYC).", "r²SCAN+rVV10 single point, 10 runs: from 14 s (22 atoms, 80 k-points, light settings) to 3.4 min (44 atoms, 75 k-points, spin-polarised) on 16 vCPUs (Intel Xeon), summing to 12 min.", "r²SCAN+rVV10 relaxation (22 atoms, 80 k-points, spin-polarised, 7 steps): 3.4 min on 16 vCPUs (Intel Xeon).", "r²SCAN+rVV10 single point with band energies, 4 runs (44 atoms, spin-polarised): from 3.0 min (24 k-points, bands at 11 k-points) to 11 min (75 k-points, bands at 66 k-points) on 16 vCPUs (Intel Xeon), summing to 29 min.", "r²SCAN+rVV10+SOC single point with band energies (44 atoms, 24 k-points, bands at 11 k-points): 10 min on 16 vCPUs (Intel Xeon).", "Together these used 14 vCPU-hours."]}}